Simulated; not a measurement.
{"material": "amorphous SiO₂/largely crystalline HfO₂ with an oxide layer of 75% Ta and 25% Pm", "family": "dipole layers between amorphous silica and largely crystalline hafnia", "design": {"dopant": "Pm", "codopant": "Ta", "share": 75}, "added_cations_1e14_per_cm2": {"Pm": 1.81, "Ta": 5.44}, "method": "Learned potentials made this structure. NEP89 quenched the two films, and PET-MAD relaxed them, and then, with every mass set to 25 u, melted the middle of the stack at 5000 K, held it at 3200 K for 4.5 ps, cooled it to 1400 K in 9 ps and then to 100 K, and relaxed it. r²SCAN in our DFT code at 500 eV (PAW, Γ point, dipole correction) then relaxed it for up to 12 steps, towards 0.12 eV/Å. Atoms tagged 0 stayed where the potentials put them, and those tagged 2 moved as one body. The undoped stacks' and crystalline oxides' values were calculated beforehand in our DFT code, with the same PAW files. A threshold shift is the vacuum step of a blank, which is the same stack with a layer of HfO₂, less this stack's. The learned potential is poor for open 4f shells, so it melted La in place of Pm, and only the DFT relaxation tells the two apart. There Pm is trivalent, with its 4f electrons held in the core, so their levels are left out of the gap.", "check_against_measurements": "This method missed its check: for six elements, differences between mean shifts were 0.32 V off, where 0.25 was allowed and predicting no change gives 0.44. That supports a large change's direction, and not its size. The other quantities are unchecked. No measured shift was compared for Pm.", "limits": "There is no silicon channel, gate metal or fixed charge, and the layer was put at the interface by hand. The potentials have no explicit long-range electrostatics. PET-MAD's energies favour large dipoles more than r²SCAN's do, so it probably exaggerates differences between layers. The slab's free faces can set its gap. The melt's height is fixed by an assumed volume for each oxide, which the added thickness mostly repeats.", "note": "This is one small glass. Its step scatters from glass to glass by 0.6 to 1.2 V, depending on the layer, so only the mean of many is a prediction. A state's shares are as our DFT code divides it among the atoms, and another division would give other shares.", "caution": "Some of these results are doubtful; see the notes after them.", "zero_of_the_shifts": "The blank only adds HfO₂ to HfO₂, which should shift nothing, yet its vacuum step lies 0.26 ± 0.05 V from that of the stack with no layer, for an unknown cause. So the zero of these shifts is unsure by about that much, and those from the blank were mostly more negative than the measured ones. This layer's mean shift is negative from the blank and positive from the stack with no layer, so the calculation doesn't show which way it moves a threshold.", "threshold_shift_of_all_cells_V": {"mean": -0.23, "standard_error": 0.068, "cells": 128, "mean_from_the_stack_with_no_layer": 0.035}, "r2SCAN": {"vacuum_step_hafnia_less_silica_eV": -1.993, "slab_gap_eV": 3.698, "highest_filled_state_shares": {"O": 0.94, "Si": 0.03, "Hf": 0.0, "Ta": 0.01, "Pm": 0.02}, "lowest_empty_state_shares": {"O": 0.41, "Si": 0.0, "Hf": 0.42, "Ta": 0.17, "Pm": 0.0}, "threshold_shift_V": 0.353, "largest_force_left_eV_per_angstrom": 0.1, "dopants": {"Pm": {"effective_coordination_number": 5.4, "oxygen_bond_angstrom": 2.368, "share_of_its_oxygens_on_Si": 0.4, "share_of_its_oxygens_on_Hf": 0.1}, "Ta": {"effective_coordination_number": 4.86, "oxygen_bond_angstrom": 1.928, "share_of_its_oxygens_on_Si": 0.21, "share_of_its_oxygens_on_Hf": 0.46}}, "Si_O_Si_bridges": 43, "oxygens_on_one_Si": 10, "O_O_bonds": 0}, "HSE06_on_that_structure": {"vacuum_step_hafnia_less_silica_eV": -2.127, "slab_gap_eV": 4.824}, "structure_from_the_learned_potentials": {"cell_angstrom": [10.5, 10.5, 30.0], "elements": "O O Si O Si O Si O O O O Si O Si O O Si O O O O O O Si O O O O Si O O O Si Si Si O O Si O O Si O Si O O Si Si O O Si O Si Si O Si Si O O O O O O O O O O O Si O O Si Si O O Hf Hf O O O Hf Hf O O O O Hf Hf O Hf O Hf Hf O O O O O O O Hf Hf O O O O O O O O O Hf Hf O O O Hf Hf O O Hf O Hf O O O O Hf O Hf Hf O Hf Hf O O O O O Hf O Hf O O O Ta O Ta O O O O O Ta Ta O Pm O O Ta O O O O O O Pm Ta O O O", "tags": "00001100111011010101000000110000100001011011001110101111010001100100101011122122111212212221211121221111211112211212122221222111222112221212122111111111111111111111111111", "positions_angstrom": [[2.664, 7.051, 7.618], [5.564, 3.476, 8.089], [6.219, 0.589, 7.119], [2.446, 10.055, 9.029], [5.182, 2.211, 11.413], [7.158, 10.239, 10.426], [6.163, 3.412, 6.588], [1.375, 8.033, 5.585], [9.983, 10.205, 14.431], [6.703, 6.605, 10.152], [10.187, 8.815, 12.226], [8.824, 4.387, 7.406], [5.42, 6.144, 12.388], [6.346, 10.294, 14.557], [7.292, 1.156, 8.231], [0.289, 6.314, 12.141], [5.41, 6.345, 6.095], [4.097, 6.919, 10.047], [6.736, 7.254, 5.786], [0.16, 1.0, 12.284], [0.376, 8.959, 7.836], [8.032, 5.595, 8.086], [9.531, 3.603, 8.647], [0.558, 3.048, 8.669], [3.46, 4.846, 8.667], [6.916, 9.828, 6.384], [5.028, 2.593, 12.932], [8.958, 1.688, 10.324], [0.179, 8.973, 6.238], [4.008, 6.889, 5.401], [3.392, 2.081, 8.689], [5.607, 4.732, 5.771], [1.006, 5.572, 13.398], [7.649, 8.38, 6.576], [3.836, 6.4, 8.545], [9.908, 4.815, 6.266], [5.872, 1.86, 6.122], [0.354, 10.063, 13.03], [5.21, 6.528, 7.694], [1.138, 8.005, 10.194], [10.454, 1.309, 10.716], [7.77, 8.082, 8.187], [5.408, 7.005, 11.04], [9.208, 7.119, 10.2], [9.162, 8.438, 5.939], [3.307, 0.58, 8.067], [7.959, 6.829, 9.184], [1.883, 9.933, 13.508], [10.297, 5.179, 14.492], [0.934, 4.253, 6.16], [1.832, 4.32, 12.91], [4.21, 3.451, 8.953], [7.511, 1.222, 9.848], [6.6, 2.313, 10.615], [1.05, 9.315, 9.243], [6.015, 10.025, 11.559], [0.987, 2.714, 5.539], [4.347, 3.365, 10.579], [1.383, 4.032, 7.69], [1.86, 5.415, 5.527], [4.829, 0.07, 7.815], [0.875, 2.577, 10.195], [0.148, 10.38, 10.011], [2.594, 0.757, 6.612], [7.766, 3.491, 6.607], [6.369, 4.223, 14.583], [0.278, 0.039, 5.731], [2.464, 6.873, 5.998], [5.435, 8.552, 11.485], [0.528, 1.597, 7.92], [10.429, 7.558, 11.198], [1.073, 1.298, 6.39], [6.469, 3.023, 17.331], [2.184, 0.242, 20.19], [8.587, 5.491, 20.49], [2.317, 8.763, 24.178], [0.847, 8.766, 22.785], [4.726, 1.634, 18.932], [8.818, 8.774, 22.578], [2.319, 1.761, 24.178], [5.812, 10.481, 19.266], [0.907, 0.217, 17.199], [7.03, 9.048, 18.578], [1.171, 0.014, 24.599], [10.287, 1.853, 19.01], [2.318, 5.259, 24.176], [10.235, 3.512, 23.063], [3.638, 1.49, 16.196], [7.572, 5.265, 24.162], [3.616, 7.012, 24.548], [4.981, 7.014, 23.072], [3.302, 1.865, 20.42], [3.615, 0.012, 24.553], [7.157, 9.096, 15.373], [6.687, 7.129, 17.04], [1.286, 1.762, 15.231], [8.818, 1.764, 22.58], [8.766, 10.459, 16.912], [0.85, 5.262, 22.78], [4.979, 0.013, 23.075], [3.528, 5.113, 20.469], [7.232, 1.28, 19.666], [4.729, 10.486, 20.968], [9.729, 5.279, 18.716], [3.564, 8.767, 22.592], [8.242, 4.715, 16.29], [10.109, 6.822, 20.853], [4.757, 3.386, 20.947], [4.77, 9.965, 14.614], [6.093, 8.765, 22.779], [4.982, 3.513, 23.072], [0.76, 3.721, 19.207], [10.045, 3.624, 20.919], [6.096, 1.762, 22.786], [7.096, 6.565, 19.947], [10.237, 7.014, 23.061], [3.305, 8.902, 20.511], [8.868, 7.017, 24.53], [6.425, 0.012, 24.597], [7.57, 8.765, 24.164], [8.821, 5.266, 22.577], [5.583, 7.077, 18.67], [1.171, 3.514, 24.599], [8.867, 0.016, 24.541], [3.567, 1.76, 22.592], [1.623, 8.491, 19.545], [0.436, 10.253, 19.118], [1.854, 5.544, 19.471], [7.573, 1.762, 24.168], [10.233, 0.016, 23.065], [3.616, 3.509, 24.548], [2.947, 10.364, 15.138], [8.926, 1.889, 20.502], [6.096, 5.265, 22.778], [6.426, 3.517, 24.593], [1.174, 7.011, 24.594], [4.235, 7.035, 20.789], [8.866, 3.515, 24.534], [0.453, 6.984, 18.971], [3.567, 5.26, 22.592], [6.023, 3.253, 19.23], [0.849, 1.765, 22.783], [6.427, 7.016, 24.592], [9.904, 0.118, 20.852], [2.944, 6.802, 16.046], [6.768, 10.22, 12.994], [2.355, 2.804, 16.504], [9.084, 2.384, 15.531], [3.797, 6.7, 17.706], [4.821, 0.605, 11.283], [7.639, 3.679, 20.262], [0.544, 3.803, 17.044], [10.117, 0.859, 15.881], [10.0, 5.337, 16.317], [5.05, 5.016, 19.083], [4.016, 4.541, 13.431], [4.514, 8.913, 18.936], [6.683, 1.259, 15.158], [7.244, 3.022, 15.668], [3.036, 4.376, 15.859], [9.763, 8.598, 18.415], [2.43, 2.718, 18.445], [4.547, 6.539, 15.085], [2.737, 8.668, 16.078], [1.026, 6.482, 17.0], [6.736, 6.548, 14.719], [8.168, 8.613, 17.077], [2.19, 3.461, 20.779], [9.118, 7.19, 16.207], [1.969, 6.525, 14.3]]}, "structure_after_r2SCAN": {"cell_angstrom": [10.5, 10.5, 30.0], "elements": "O O Si O Si O Si O O O O Si O Si O O Si O O O O O O Si O O O O Si O O O Si Si Si O O Si O O Si O Si O O Si Si O O Si O Si Si O Si Si O O O O O O O O O O O Si O O Si Si O O Hf Hf O O O Hf Hf O O O O Hf Hf O Hf O Hf Hf O O O O O O O Hf Hf O O O O O O O O O Hf Hf O O O Hf Hf O O Hf O Hf O O O O Hf O Hf Hf O Hf Hf O O O O O Hf O Hf O O O Ta O Ta O O O O O Ta Ta O Pm O O Ta O O O O O O Pm Ta O O O", "tags": "00001100111011010101000000110000100001011011001110101111010001100100101011122122111212212221211121221111211112211212122221222111222112221212122111111111111111111111111111", "positions_angstrom": [[2.664, 7.051, 7.618], [5.564, 3.476, 8.089], [6.219, 0.589, 7.119], [2.446, 10.055, 9.029], [5.066, 2.16, 11.412], [7.091, 10.206, 10.385], [6.163, 3.412, 6.588], [1.375, 8.033, 5.585], [9.783, 10.124, 14.36], [6.663, 6.573, 10.152], [10.016, 8.771, 12.156], [8.824, 4.387, 7.406], [5.322, 6.078, 12.387], [6.108, 10.29, 14.456], [7.292, 1.156, 8.231], [0.21, 6.264, 12.029], [5.41, 6.345, 6.095], [4.074, 6.94, 10.044], [6.736, 7.254, 5.786], [-0.024, 0.993, 12.278], [0.376, 8.959, 7.836], [8.032, 5.595, 8.086], [9.531, 3.603, 8.647], [0.558, 3.048, 8.669], [3.46, 4.846, 8.667], [6.916, 9.828, 6.384], [4.791, 2.522, 12.921], [8.9, 1.691, 10.292], [0.179, 8.973, 6.238], [4.008, 6.889, 5.401], [3.392, 2.081, 8.689], [5.607, 4.732, 5.771], [0.883, 5.516, 13.29], [7.649, 8.38, 6.576], [3.836, 6.4, 8.545], [9.908, 4.815, 6.266], [5.872, 1.86, 6.122], [0.16, 10.026, 12.96], [5.21, 6.528, 7.694], [1.107, 8.02, 10.191], [10.39, 1.322, 10.702], [7.77, 8.082, 8.187], [5.372, 6.972, 11.052], [9.169, 7.091, 10.146], [9.162, 8.438, 5.939], [3.307, 0.58, 8.067], [7.91, 6.816, 9.167], [1.697, 9.878, 13.389], [10.14, 5.153, 14.355], [0.934, 4.253, 6.16], [1.742, 4.27, 12.857], [4.21, 3.451, 8.953], [7.454, 1.202, 9.852], [6.529, 2.244, 10.683], [1.04, 9.333, 9.24], [5.941, 10.012, 11.51], [0.987, 2.714, 5.539], [4.325, 3.373, 10.576], [1.383, 4.032, 7.69], [1.86, 5.415, 5.527], [4.829, 0.07, 7.815], [0.842, 2.573, 10.203], [0.139, 10.396, 10.011], [2.594, 0.757, 6.612], [7.766, 3.491, 6.607], [6.021, 4.186, 14.545], [0.278, 0.039, 5.731], [2.464, 6.873, 5.998], [5.449, 8.504, 11.551], [0.528, 1.597, 7.92], [10.366, 7.543, 11.132], [1.073, 1.298, 6.39], [6.302, 3.08, 17.292], [1.771, 0.272, 20.082], [8.208, 5.515, 20.348], [1.851, 8.812, 24.049], [0.38, 8.815, 22.656], [4.351, 1.676, 18.784], [8.351, 8.823, 22.449], [1.853, 1.81, 24.049], [5.406, 10.519, 19.117], [0.572, 0.276, 17.165], [6.629, 9.099, 18.387], [0.705, 0.064, 24.47], [9.862, 1.891, 18.887], [1.852, 5.308, 24.047], [9.768, 3.562, 22.934], [3.362, 1.454, 16.157], [7.105, 5.314, 24.033], [3.15, 7.061, 24.419], [4.515, 7.063, 22.944], [2.896, 1.901, 20.266], [3.148, 0.062, 24.424], [6.842, 9.028, 15.245], [6.389, 7.072, 16.97], [1.039, 1.696, 15.108], [8.352, 1.813, 22.451], [8.461, 10.428, 16.75], [0.383, 5.311, 22.65], [4.512, 0.062, 22.946], [3.132, 5.153, 20.324], [6.803, 1.293, 19.628], [4.31, 10.539, 20.828], [9.36, 5.294, 18.556], [3.097, 8.816, 22.463], [7.973, 4.752, 16.005], [9.712, 6.853, 20.712], [4.33, 3.414, 20.822], [4.53, 9.984, 14.419], [5.627, 8.814, 22.65], [4.516, 3.562, 22.943], [0.373, 3.73, 19.077], [9.636, 3.675, 20.788], [5.629, 1.811, 22.657], [6.714, 6.6, 19.854], [9.77, 7.063, 22.932], [2.908, 8.942, 20.38], [8.402, 7.066, 24.402], [5.959, 0.061, 24.468], [7.104, 8.814, 24.035], [8.355, 5.315, 22.448], [5.228, 7.11, 18.557], [0.705, 3.563, 24.47], [8.4, 0.066, 24.412], [3.101, 1.81, 22.463], [1.226, 8.51, 19.438], [0.035, 10.271, 19.038], [1.466, 5.565, 19.331], [7.106, 1.812, 24.039], [9.767, 0.066, 22.936], [3.149, 3.558, 24.419], [2.735, 10.383, 14.993], [8.512, 1.938, 20.38], [5.629, 5.314, 22.649], [5.96, 3.566, 24.464], [0.707, 7.06, 24.465], [3.826, 7.067, 20.688], [8.4, 3.564, 24.404], [0.085, 6.998, 18.837], [3.101, 5.309, 22.463], [5.64, 3.28, 19.128], [0.383, 1.814, 22.654], [5.961, 7.065, 24.463], [9.487, 0.166, 20.745], [2.703, 6.831, 15.917], [6.663, 10.338, 12.94], [2.065, 2.774, 16.388], [8.807, 2.362, 15.403], [3.449, 6.695, 17.629], [4.717, 0.554, 11.207], [7.233, 3.711, 20.177], [0.247, 3.807, 16.903], [9.843, 0.838, 15.762], [9.755, 5.353, 16.151], [4.693, 5.043, 18.984], [3.897, 4.514, 13.377], [4.132, 8.928, 18.831], [6.392, 1.214, 15.182], [6.969, 2.998, 15.583], [2.808, 4.295, 15.709], [9.378, 8.601, 18.306], [2.071, 2.729, 18.346], [4.32, 6.49, 15.031], [2.537, 8.695, 15.957], [0.726, 6.51, 16.852], [6.523, 6.432, 14.755], [7.836, 8.604, 16.952], [1.773, 3.49, 20.651], [8.798, 7.181, 16.063], [1.778, 6.529, 14.194]]}, "notes_on_the_results": {"known_limit": "Where our DFT code holds a lanthanide's 4f shell in the core, it uses pslibrary's PAW files with an added f projector. That projector was set by agreement with VASP, so a repeat in VASP isn't wholly independent. "}, "run_times": ["melt and quench of 2 cells with the learned potential PET-MAD, 64 runs (170 atoms): 2,063 to 6,745 s each on 4 vCPUs (AMD EPYC, Intel Xeon).", "r²SCAN relaxation in our DFT code, 128 runs (170 atoms): 132 to 729 s each on 16 vCPUs (AMD EPYC, Intel Xeon).", "HSE06 single point in our DFT code, 4 runs (170 atoms): 686 to 1,830 s each on 16 vCPUs (AMD EPYC, Intel Xeon)."]}